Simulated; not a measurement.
{"formula": "C20H24Mo2N2O8", "space_group": "P-1", "property": "effective masses", "method": {"name": "r²SCAN+rVV10 without spin–orbit coupling or phonons, as the bare bands' conductivity masses, averaged over each edge's carriers at 300 K", "program": "The DFT code and BoltzTraP2 26.3.1"}, "notes": ["A carrier's mass is the harmonic mean over directions.", "The distance to the next band is the least at one k-point, among the states within 0.1 eV of the edge.", "A density-of-states mass gives the effective density of states at 300 K, and can lie under the conductivity mass where a band isn't parabolic.", "Values are capped at 50 mₑ. A heavier mass is only rough, and the interpolation's noise can make it far too light.", "Coordinates of k are in the reciprocal axes of the conventional cell.", "The remaining notes are on the crystal's structure and ground state.", "The gap in r²SCAN+rVV10 is typically 20 to 30% too narrow, by our tests."], "caution": "Some of these results are doubtful; see the notes after them.", "values": {"electron_mass_mₑ": 3.3, "electron_masses_by_direction_mₑ": {"at 14° from [1−10]": 1.3, "at 16° from [01−1]": 9.9, "at 10° from [111]": 41}, "electron_density_of_states_mass_mₑ": 5.8, "effective_density_of_conduction_states_at_300_K_per_cm3": 3.5e+20, "conduction_bottom_at": "zone-boundary point k = (0.5, 0, 0.5)", "distance_to_the_next_conduction_band_eV": 0.27, "hole_mass_mₑ": "over 50", "hole_masses_by_direction_mₑ": {"at 20° from [01−1]": "over 50", "at 11° from [110]": "over 50", "at 24° from the normal to the bc plane": "over 50"}, "hole_density_of_states_mass_mₑ": 23, "effective_density_of_valence_states_at_300_K_per_cm3": 2.8e+21, "valence_top_at": "zone-boundary point k = (0, 0.5, 0)", "distance_to_the_next_valence_band_eV": 0.3}, "structure": {"cell": {"a": 7.73, "b": 8.076, "c": 9.647, "alpha": 74.26, "beta": 71.12, "gamma": 73.58}, "sites": [["N", "2i", 0.0624, 0.2351, 0.2062], ["H", "2i", 0.0607, 0.6585, 0.9669], ["H", "2i", 0.1605, 0.1323, 0.3927], ["H", "2i", 0.0774, 0.6194, 0.1996], ["H", "2i", 0.1091, 0.0414, 0.7074], ["H", "2i", 0.147, 0.7817, 0.4272], ["H", "2i", 0.2278, 0.53, 0.3166], ["H", "2i", 0.1768, 0.2432, 0.6257], ["H", "2i", 0.2926, 0.4673, 0.141], ["H", "2i", 0.3231, 0.0476, 0.5635], ["H", "2i", 0.3762, 0.5562, 0.806], ["H", "2i", 0.4167, 0.3682, 0.4683], ["H", "2i", 0.4802, 0.6719, 0.3841], ["Mo", "2i", 0.3883, 0.0852, 0.0586], ["C", "2i", 0.0376, 0.2032, 0.3538], ["C", "2i", 0.0858, 0.68, 0.8467], ["C", "2i", 0.1335, 0.7468, 0.5465], ["C", "2i", 0.2246, 0.5759, 0.1995], ["C", "2i", 0.2305, 0.1024, 0.6597], ["C", "2i", 0.2618, 0.6238, 0.7558], ["C", "2i", 0.2881, 0.6576, 0.6014], ["C", "2i", 0.3224, 0.7258, 0.1294], ["C", "2i", 0.3305, 0.0716, 0.7765], ["C", "2i", 0.4761, 0.5997, 0.4984], ["O", "2i", 0.2452, 0.8754, 0.1646], ["O", "2i", 0.2523, 0.1484, 0.8871], ["O", "2i", 0.509, 0.0329, 0.236], ["O", "2i", 0.4837, 0.6996, 0.0369]], "relaxed_in": "r²SCAN+rVV10", "starting_structure": "a measured one from the Crystallography Open Database"}, "ground_state": {"method": "r²SCAN+rVV10", "program": "dft", "energy_above_hull_meV_per_atom": 174, "magnetic_order": "none"}, "notes_on_the_results": {"notes": ["The valence band comes within 0.02 eV of its top at the zone-boundary point k = (0.5, 0, 0.5) too.", "Holes, whose edge lies at the zone-boundary point k = (0, 0.5, 0): 140 mₑ at 20° from [01−1], 290 at 11° from [110] and 1700 at 24° from the normal to the bc plane, with a harmonic mean of 270. Their band comes within 0.02 eV of that edge at the zone-boundary point k = (0.5, 0, 0.5), where the gap counts as direct. Their density-of-states mass, with all bands and valleys, is 23.3 mₑ. At the edge's own wavevector, the next band lies 0.32 eV lower. Among the states within 0.1 eV of the edge, that vertical distance falls to about 0.30 eV.", "The remaining notes are on the crystal's structure and ground state.", "Its volume ends 8% smaller than in the measured structure from which it began. The calculation leaves out thermal and zero-point expansion."], "on_the_method": {"known_error": "We have no test on bands as narrow as its electrons' and holes', whose masses depend strongly on the functional, and whose real carriers often hop as small polarons."}}, "run_times": {"this_property": ["r²SCAN+rVV10 single point with band energies, 6 runs (56 atoms, 3×3×3 k-mesh): from 13 s (bands at 1 k-point) to 57 s (bands at 320 k-points) on 16 vCPUs (AMD EPYC), summing to 3.6 min.", "BoltzTraP2, band interpolation and Boltzmann transport (56 atoms, 5 bands, 573 irreducible k-points): 6 s on 4 vCPUs (AMD EPYC).", "Together these used 58 vCPU-minutes."]}}